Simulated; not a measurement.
{"material": "amorphous SiO₂/largely crystalline HfO₂ with an oxide layer of 50% Ge and 50% Lu, at 10.9×10¹⁴ cations/cm²", "family": "thinner and thicker dipole layers between amorphous silica and largely crystalline hafnia", "design": {"dopant": "Ge", "codopant": "Lu", "share": 50, "cations": 12}, "added_cations_1e14_per_cm2": {"Ge": 5.44, "Lu": 5.44}, "method": "Learned potentials made this structure. NEP89 quenched the two films, and PET-MAD relaxed them, and then, with every mass set to 25 u, melted the middle of the stack at 5000 K, held it at 3200 K for 4.5 ps, cooled it to 1400 K in 9 ps and then to 100 K, and relaxed it. r²SCAN at 500 eV (PAW, Γ point, dipole correction) then relaxed it for up to 12 steps, towards 0.12 eV/Å. Atoms tagged 0 stayed where the potentials put them, and those tagged 2 moved as one body. The undoped stacks' and crystalline oxides' values were calculated beforehand in the DFT code, with the same PAW files. A threshold shift is the vacuum step of a blank, which is the same stack with a layer of HfO₂, less this stack's. The blank's layer has as many cations as this one. What HSE06 adds to the blank is taken from a blank with eight. No cell was tested for whether bonds still join the silica to the hafnia.", "check_against_measurements": "At this dose the method failed its check. With La, Al and Y, mean shifts from the blank were 0.37 V off, where predicting no shift gives 0.29, though the three came out in the measured order. From the stack with no layer, which wasn't the check's zero, they were 0.20 V off. The measured values were interpolated or scaled from other doses, and the other elements and quantities are unchecked at this one. No measured shift was compared for Ge. No measured shift was compared for Lu.", "limits": "There is no silicon channel, gate metal or fixed charge, and the layer was put at the interface by hand. The potentials have no explicit long-range electrostatics. PET-MAD's energies favour large dipoles more than r²SCAN's do, so it probably exaggerates differences between layers. The slab's free faces can set its gap. The melt's height is fixed by an assumed volume for each oxide, which the added thickness mostly repeats.", "note": "This is one small glass. Its step scatters from glass to glass by 0.6 to 1.2 V, depending on the layer, so only the mean of many is a prediction. A state's shares are as the DFT code divides it among the atoms, and another division would give other shares.", "zero_of_the_shifts": "The blank only adds HfO₂ to HfO₂, which should shift nothing, yet its vacuum step lies 0.41 ± 0.05 V from that of the stack with no layer, for an unknown cause. So the zero of these shifts is unsure by about that much, and those from the blank were mostly more negative than the measured ones. This layer's mean shift is negative from the blank and positive from the stack with no layer, so the calculation doesn't show which way it moves a threshold.", "threshold_shift_of_all_cells_V": {"mean": -0.181, "standard_error": 0.082, "cells": 127, "mean_from_the_stack_with_no_layer": 0.219}, "r2SCAN": {"vacuum_step_hafnia_less_silica_eV": -1.423, "slab_gap_eV": 3.663, "highest_filled_state_shares": {"Si": 0.03, "O": 0.94, "Hf": 0.0, "Lu": 0.03, "Ge": 0.0}, "lowest_empty_state_shares": {"Si": 0.1, "O": 0.62, "Hf": 0.02, "Lu": 0.1, "Ge": 0.16}, "threshold_shift_V": -0.182, "largest_force_left_eV_per_angstrom": 3.265, "dopants": {"Ge": {"effective_coordination_number": 4.1, "oxygen_bond_angstrom": 1.768, "share_of_its_oxygens_on_Si": 0.27, "share_of_its_oxygens_on_Hf": 0.45}, "Lu": {"effective_coordination_number": 5.29, "oxygen_bond_angstrom": 2.208, "share_of_its_oxygens_on_Si": 0.52, "share_of_its_oxygens_on_Hf": 0.43}}, "Si_O_Si_bridges": 39, "oxygens_on_one_Si": 17, "O_O_bonds": 0}, "structure_from_the_learned_potentials": {"cell_angstrom": [10.5, 10.5, 30.0], "elements": "Si Si Si O Si O Si O O O O Si Si Si Si O O Si O Si Si O O Si O Si O O Si O O Si O Si O Si Si O Si Si Si O O O O O O O O Si O O O O Si O O O O O O O O O O O O O O O O O O Hf Hf O O O O O O O O O Hf O O O O O O O O Hf O O O Hf O Hf O O Hf O Hf Hf Hf O O O Hf O O Hf Hf O O Hf O O Hf Hf O O O Hf Hf O O Hf Hf O Hf O O O O Hf Hf O O Hf O O Lu Ge O O O Ge O O O O O O Ge Lu O O O O Ge O O O O O Lu Lu O O O Ge Ge Lu Lu", "tags": "101111000111011101011101101001101000010001110000010101001001000001010111211112112111222122212111221211221122222222112222112121111211212112121221111111111111111111111111111111111", "positions_angstrom": [[10.084, 5.72, 11.338], [4.583, 10.281, 6.005], [5.831, 8.071, 10.516], [1.846, 9.841, 11.731], [7.48, 0.111, 10.639], [8.379, 4.132, 9.874], [7.96, 3.932, 8.391], [3.571, 0.845, 5.247], [2.392, 4.998, 7.509], [8.934, 2.581, 11.828], [5.937, 6.793, 9.603], [6.586, 7.823, 14.592], [2.43, 1.911, 5.764], [6.57, 2.559, 16.109], [5.349, 2.418, 10.622], [2.768, 0.512, 9.569], [4.439, 0.126, 7.608], [0.043, 2.688, 11.424], [9.932, 1.533, 7.264], [8.018, 3.859, 11.397], [1.371, 0.023, 10.3], [0.587, 4.853, 14.472], [4.771, 2.489, 8.786], [1.324, 9.338, 13.278], [4.285, 2.369, 11.881], [3.667, 1.329, 8.41], [3.081, 6.56, 9.615], [2.744, 3.464, 5.336], [8.448, 7.494, 6.562], [2.492, 6.044, 16.024], [0.875, 6.409, 11.956], [3.612, 7.319, 6.292], [0.21, 4.207, 10.847], [7.721, 10.218, 5.824], [0.664, 5.128, 5.644], [2.115, 6.365, 8.341], [6.062, 6.389, 8.031], [6.41, 3.538, 11.24], [2.249, 4.91, 5.884], [8.604, 1.15, 8.117], [9.87, 1.815, 5.66], [0.974, 2.498, 12.721], [0.555, 9.165, 9.634], [6.96, 9.121, 10.172], [9.361, 3.34, 5.322], [0.924, 1.578, 5.195], [7.606, 2.42, 7.932], [9.434, 7.773, 7.84], [8.337, 8.736, 5.522], [10.207, 7.727, 9.246], [4.711, 6.505, 7.171], [6.152, 1.021, 10.547], [7.852, 10.403, 7.436], [9.368, 7.006, 10.457], [9.651, 4.77, 6.066], [9.295, 4.494, 7.639], [0.654, 6.463, 8.946], [6.132, 10.405, 5.478], [3.072, 6.178, 5.236], [7.356, 6.816, 15.652], [4.128, 8.732, 5.706], [7.008, 7.414, 7.256], [8.808, 6.131, 5.732], [6.715, 4.896, 8.02], [2.352, 7.602, 7.302], [2.997, 3.232, 14.37], [8.712, 0.802, 5.08], [4.679, 8.23, 11.522], [2.51, 1.845, 7.391], [8.634, 0.682, 9.658], [8.096, 10.476, 12.09], [0.496, 1.391, 10.498], [8.653, 1.67, 24.846], [3.269, 6.841, 20.772], [8.226, 10.444, 20.818], [8.663, 5.175, 12.129], [4.179, 0.524, 14.153], [8.623, 3.42, 22.892], [9.679, 3.455, 19.245], [7.206, 5.207, 21.034], [0.968, 8.656, 24.92], [4.438, 8.706, 21.243], [4.812, 5.562, 17.361], [10.106, 7.385, 19.145], [4.777, 5.158, 23.376], [8.656, 8.662, 24.856], [8.62, 10.409, 22.9], [10.187, 7.195, 15.998], [5.897, 3.411, 23.08], [3.407, 1.662, 24.858], [8.626, 6.92, 22.89], [4.462, 10.459, 19.248], [0.653, 6.914, 23.091], [3.127, 3.372, 20.77], [7.011, 3.409, 19.158], [2.006, 5.187, 20.989], [3.408, 8.653, 24.846], [7.367, 6.911, 24.472], [4.514, 1.658, 21.19], [10.033, 5.166, 23.377], [7.238, 8.577, 20.713], [4.506, 3.462, 19.286], [7.361, 3.416, 24.472], [3.374, 6.891, 22.898], [8.591, 7.456, 17.322], [3.11, 10.355, 20.754], [10.033, 8.661, 23.389], [3.367, 10.415, 22.901], [3.368, 3.402, 22.892], [3.406, 5.149, 24.852], [10.034, 1.663, 23.384], [0.966, 1.664, 24.914], [0.964, 5.164, 24.91], [7.364, 10.413, 24.48], [5.727, 8.843, 19.363], [7.174, 1.709, 20.999], [0.645, 3.413, 23.094], [2.118, 10.409, 24.49], [6.218, 8.659, 24.904], [0.646, 10.411, 23.106], [8.319, 3.439, 20.77], [5.831, 5.101, 19.449], [6.212, 5.162, 24.901], [2.021, 1.592, 20.999], [8.654, 5.17, 24.843], [8.492, 6.854, 20.703], [5.73, 1.748, 19.442], [0.226, 2.368, 15.401], [9.709, 1.727, 21.23], [2.116, 6.905, 24.483], [0.666, 5.053, 19.423], [1.904, 8.409, 20.824], [4.776, 1.663, 23.382], [9.756, 8.586, 21.326], [6.214, 1.668, 24.905], [8.699, 10.16, 14.797], [6.718, 8.391, 17.719], [4.784, 8.657, 23.38], [0.472, 1.586, 19.588], [5.892, 10.412, 23.096], [3.716, 8.324, 16.949], [2.117, 3.409, 24.481], [5.899, 6.908, 23.081], [4.552, 5.136, 21.189], [5.701, 5.285, 15.526], [3.406, 6.688, 17.418], [5.625, 2.977, 14.73], [0.163, 4.946, 17.34], [7.521, 8.037, 13.259], [4.246, 2.154, 13.724], [9.727, 10.276, 19.576], [7.166, 4.045, 16.446], [2.459, 8.189, 13.5], [6.086, 9.249, 15.177], [10.374, 1.459, 17.688], [2.349, 6.392, 18.818], [0.756, 5.854, 15.911], [2.578, 7.471, 11.404], [7.972, 1.741, 16.023], [5.191, 7.02, 14.318], [10.304, 8.887, 12.914], [1.692, 3.337, 19.257], [0.4, 8.889, 19.902], [9.088, 9.34, 17.165], [4.848, 6.989, 19.428], [7.013, 0.118, 19.069], [5.744, 1.679, 17.194], [1.45, 10.211, 14.616], [9.385, 3.187, 17.027], [7.204, 10.278, 16.746], [7.746, 6.284, 18.854], [9.819, 5.251, 21.078], [1.578, 10.232, 19.299], [8.676, 9.366, 13.298], [1.22, 3.222, 14.283], [3.879, 9.045, 14.929], [10.377, 0.227, 15.96]]}, "structure_after_r2SCAN": {"cell_angstrom": [10.5, 10.5, 30.0], "elements": "Si Si Si O Si O Si O O O O Si Si Si Si O O Si O Si Si O O Si O Si O O Si O O Si O Si O Si Si O Si Si Si O O O O O O O O Si O O O O Si O O O O O O O O O O O O O O O O O O Hf Hf O O O O O O O O O Hf O O O O O O O O Hf O O O Hf O Hf O O Hf O Hf Hf Hf O O O Hf O O Hf Hf O O Hf O O Hf Hf O O O Hf Hf O O Hf Hf O Hf O O O O Hf Hf O O Hf O O Lu Ge O O O Ge O O O O O O Ge Lu O O O O Ge O O O O O Lu Lu O O O Ge Ge Lu Lu", "tags": "101111000111011101011101101001101000010001110000010101001001000001010111211112112111222122212111221211221122222222112222112121111211212112121221111111111111111111111111111111111", "positions_angstrom": [[10.111, 5.682, 11.294], [4.583, 10.281, 6.005], [5.898, 8.048, 10.618], [1.393, 10.182, 11.688], [7.349, 0.085, 10.463], [8.341, 4.142, 9.86], [7.96, 3.932, 8.391], [3.571, 0.845, 5.247], [2.392, 4.998, 7.509], [8.9, 2.558, 11.728], [5.998, 6.772, 9.639], [5.865, 7.344, 13.694], [2.43, 1.911, 5.764], [6.264, 2.206, 15.375], [5.315, 2.51, 10.466], [2.741, 0.515, 9.538], [4.439, 0.126, 7.608], [-0.02, 2.654, 11.156], [9.932, 1.533, 7.264], [7.979, 3.863, 11.368], [1.256, 0.095, 10.123], [0.118, 4.54, 14.024], [4.771, 2.489, 8.786], [1.0, 9.181, 12.905], [4.043, 2.493, 11.496], [3.667, 1.329, 8.41], [3.083, 6.393, 9.609], [2.744, 3.464, 5.336], [8.448, 7.494, 6.562], [1.887, 6.12, 15.382], [0.911, 6.247, 11.989], [3.612, 7.319, 6.292], [0.167, 4.2, 10.699], [7.721, 10.218, 5.824], [0.664, 5.128, 5.644], [2.115, 6.365, 8.341], [6.062, 6.389, 8.031], [6.346, 3.593, 11.225], [2.249, 4.91, 5.884], [8.604, 1.15, 8.117], [9.87, 1.815, 5.66], [0.973, 2.308, 12.383], [0.462, 9.229, 9.487], [6.77, 9.19, 9.863], [9.361, 3.34, 5.322], [0.924, 1.578, 5.195], [7.606, 2.42, 7.932], [9.434, 7.773, 7.84], [8.337, 8.736, 5.522], [10.228, 7.742, 9.218], [4.711, 6.505, 7.171], [6.11, 1.121, 10.531], [7.852, 10.403, 7.436], [9.41, 6.997, 10.443], [9.651, 4.77, 6.066], [9.295, 4.494, 7.639], [0.66, 6.472, 8.928], [6.132, 10.405, 5.478], [3.072, 6.178, 5.236], [6.694, 6.477, 14.814], [4.128, 8.732, 5.706], [7.008, 7.414, 7.256], [8.808, 6.131, 5.732], [6.715, 4.896, 8.02], [2.352, 7.602, 7.302], [2.798, 3.348, 14.008], [8.712, 0.802, 5.08], [4.533, 8.358, 11.309], [2.51, 1.845, 7.391], [8.599, 0.702, 9.65], [7.901, 10.25, 11.953], [0.406, 1.511, 10.067], [7.881, 1.394, 24.102], [2.561, 6.579, 20.055], [7.417, 10.052, 20.092], [8.659, 5.169, 12.079], [3.645, 0.575, 13.79], [7.851, 3.145, 22.148], [8.993, 3.252, 18.493], [6.46, 4.951, 20.289], [0.197, 8.38, 24.176], [3.696, 8.453, 20.455], [4.206, 5.264, 16.633], [9.434, 7.092, 18.417], [4.006, 4.882, 22.632], [7.885, 8.386, 24.112], [7.848, 10.133, 22.156], [9.498, 6.988, 15.226], [5.126, 3.136, 22.336], [2.636, 1.387, 24.114], [7.854, 6.644, 22.147], [3.712, 10.25, 18.458], [-0.119, 6.638, 22.347], [2.423, 3.1, 20.022], [6.294, 3.12, 18.453], [1.275, 4.931, 20.305], [2.637, 8.377, 24.102], [6.595, 6.635, 23.728], [3.801, 1.39, 20.446], [9.261, 4.89, 22.634], [6.46, 8.233, 19.891], [3.792, 3.157, 18.516], [6.59, 3.14, 23.728], [2.602, 6.616, 22.154], [7.955, 7.183, 16.593], [2.372, 10.073, 19.98], [9.261, 8.385, 22.645], [2.596, 10.139, 22.158], [2.597, 3.126, 22.148], [2.635, 4.873, 24.108], [9.262, 1.388, 22.64], [0.195, 1.388, 24.171], [0.192, 4.888, 24.166], [6.593, 10.137, 23.736], [4.931, 8.566, 18.491], [6.475, 1.374, 20.232], [-0.126, 3.138, 22.35], [1.346, 10.134, 23.746], [5.446, 8.383, 24.16], [-0.125, 10.135, 22.362], [7.623, 3.181, 20.021], [5.117, 4.799, 18.714], [5.44, 4.886, 24.158], [1.317, 1.302, 20.263], [7.882, 4.894, 24.099], [7.742, 6.572, 19.952], [5.049, 1.456, 18.722], [0.096, 2.118, 15.059], [9.024, 1.615, 20.521], [1.345, 6.63, 23.739], [-0.053, 4.834, 18.769], [1.164, 8.152, 20.116], [4.005, 1.387, 22.638], [8.975, 8.248, 20.586], [5.443, 1.393, 24.161], [8.015, 9.342, 14.344], [6.066, 8.076, 16.905], [4.013, 8.381, 22.636], [-0.251, 1.368, 18.924], [5.121, 10.137, 22.352], [3.273, 8.174, 16.642], [1.345, 3.134, 23.737], [5.127, 6.632, 22.338], [3.807, 4.838, 20.437], [5.181, 4.848, 14.849], [2.861, 6.457, 16.837], [5.388, 2.729, 14.039], [-0.433, 4.841, 16.708], [7.022, 7.66, 12.354], [3.854, 2.133, 13.214], [9.032, 10.067, 19.061], [6.791, 3.691, 15.802], [2.345, 8.222, 13.082], [5.302, 8.716, 14.287], [9.573, 1.165, 17.076], [1.69, 6.13, 18.138], [0.19, 5.75, 15.305], [3.081, 6.591, 11.705], [7.624, 1.345, 15.195], [4.771, 6.204, 13.188], [10.037, 8.498, 12.607], [0.98, 3.091, 18.552], [-0.333, 8.623, 19.185], [8.452, 9.066, 16.709], [4.17, 6.678, 18.708], [6.247, -0.24, 18.314], [5.346, 1.322, 16.374], [0.974, 9.844, 14.4], [8.975, 2.995, 16.287], [6.578, 9.906, 15.972], [7.099, 5.978, 18.069], [9.06, 4.962, 20.375], [0.836, 9.941, 18.518], [8.365, 8.876, 12.757], [1.025, 3.039, 13.952], [3.202, 9.259, 14.716], [9.661, -0.081, 15.421]]}, "run_times": ["melt and quench of 2 cells with the learned potential PET-MAD, 64 runs (177 atoms): 4,263 to 6,006 s each on 4 vCPUs (AMD EPYC).", "r²SCAN relaxation, 127 runs (177 atoms): 154 to 1,325 s each on 16 vCPUs (AMD EPYC, Intel Xeon).", "HSE06 single point, 4 runs (177 atoms): 616 to 988 s each on 16 vCPUs (AMD EPYC, Intel Xeon).", "r²SCAN relaxation (177 atoms): 655 s on 16 vCPUs (Intel Xeon)."]}